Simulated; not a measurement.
{"formula": "RhPtGe4", "space_group": "C2/c", "property": "electric field gradients and quadrupole couplings", "method": {"name": "r²SCAN", "program": "dft", "known_error": "These runs use's own PAW data, which differ from the ground state's."}, "notes": ["The gradients are for atoms at rest. Vzz is the tensor's principal value of largest size. A coupling is the size of eQVzz/h, for the isotope's tabulated quadrupole moment Q (Stone, IAEA, INDC(NDS)-0833, 2021). A site's number counts its element's sites in the structure's order.", "Spin–orbit coupling is left out, which can move the gradients at and beside Pt. In our tests it moved some heavy elements' by next to nothing, and Bi's in Bi₂Se₃ by over half.", "We haven't compared a gradient at Pt with measurement, so the known error doesn't cover it."], "caution": "Some of these results are doubtful; see the notes after them.", "values": {"sites": {"Rh": {"Vzz_1e21_V_per_m2": -1.98, "asymmetry": 0.79}, "Pt": {"Vzz_1e21_V_per_m2": -13.4, "asymmetry": 0.89, "Vzz_axis": "along c"}, "Ge1": {"Vzz_1e21_V_per_m2": -12.5, "asymmetry": 0.41, "isotope": "73Ge", "quadrupole_coupling_size_MHz": 59.4, "highest_NQR_line_MHz": 9.77}, "Ge2": {"Vzz_1e21_V_per_m2": -10.5, "asymmetry": 0.96, "isotope": "73Ge", "quadrupole_coupling_size_MHz": 49.9, "highest_NQR_line_MHz": 7.66}}}, "structure": {"cell": {"a": 7.926, "b": 13.569, "c": 5.52, "beta": 134.06}, "sites": [["Rh", "4e", 0, 0.0481, 0.25], ["Pt", "4e", 0, 0.698, 0.25], ["Ge", "8f", 0.183, 0.4512, 0.7342], ["Ge", "8f", 0.1901, 0.1946, 0.6179]], "relaxed_in": "r²SCAN", "starting_structure": "a calculated one from the Alexandria database"}, "ground_state": {"method": "r²SCAN", "program": "dft", "energy_above_hull_meV_per_atom": 99, "magnetic_order": "none"}, "notes_on_the_results": {"notes": ["By Löwdin's projections in the DFT code, Pt's d orbitals hold 8.91 electrons, and dxy + dx²−y² − (dxz + dyz)/2 − dz² is +0.08, with z along the axis of Vzz. These counts move charge from anions to cations, so they compare only between sites with like neighbours, and to about 0.03 electron. A positive imbalance makes Vzz more positive, but uneven p orbitals, which aren't counted, often outweigh it.", "The gradient at Pt is what is left of large parts that cancel.", "At Rh, Ge1 and Ge2, a coarser mesh of k-points may change the gradient by up to a quarter, or by 0.04 × 10²¹ V/m² where it is small.", "Where the asymmetry is near 1, Vzz's sign and axis say little."]}, "run_times": {"this_property": ["r²SCAN single point with electric field gradients (12 atoms, 864 k-points): 48 s on 16 vCPUs (Intel Xeon).", "r²SCAN single point with electric field gradients on a coarser k-mesh as a check (12 atoms, 400 k-points): 86 s on 4 vCPUs (Intel Xeon).", "r²SCAN single point (12 atoms, 400 k-points): 26 s on 16 vCPUs (Intel Xeon).", "Together these used 25 vCPU-minutes."]}}